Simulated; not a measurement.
{"step": "AlH(CH3)F* → AlH(CH3)* + F*", "face": "Al₃Ta(110)", "about": "Part of a network of reactions for the thermal atomic layer deposition of Al3Ta on itself. The slab was cut from the crystal at rev-vdW-DF2's lattice (a = 3.846, c = 8.550 Å), and is 8.1 Å thick, with its lowest 57% of atoms held and Al outermost. In rev-vdW-DF2 it had the lowest surface energy of 23 endings of 9 low-index faces that aren't polar, each in its smallest cell, at chemical potentials midway between those of the film's equilibria with its two neighbouring solids. In rev-vdW-DF2's tests of this slab with Cl, CO and an adatom, a finer k-mesh than the energies' moved an energy of adsorption by up to 0.01 eV (0.7%), a wider cell (where the site was the same) by 0.01 eV (0.6%), and more held layers by 0.04 eV (2.3%), where the percentages are of those energies' mean size.", "method": "Plane-wave PAW DFT in our DFT code. rev-vdW-DF2 made the structures and vibrations, from starts that learned potentials proposed, and r²SCAN+rVV10, optB88-vdW and RPBE are single points on those structures. optB88-vdW is close kin to rev-vdW-DF2, so their agreement shows little, and RPBE has no dispersion, so it binds large fragments too weakly. A star marks what is adsorbed. Each fragment is alone in its cell on a clean face, where a film that grows is crowded and rough. Energies are electronic, with no zero-point energy unless they say so. The slab is Al66Ta18, with its lowest 48 atoms held, in a cell of 1.40 nm² by 25 Å, with a dipole correction. Its k-mesh is 2×2 shifted for structures and 3×3 for energies, which are extrapolated from a Gaussian smearing of 0.2 eV. Each energy had a search for lower electronic states. rev-vdW-DF2's also tested for a magnet, and the other methods have spin only where it found one. Wavenumbers are with the slab held still, so by the reduced mass the stretch of a bond to one of its atoms is too low, by up to about half where that atom is much the lighter. Reactants and products are each at their lowest found, and apart, from runs that aren't among those timed here. Free molecules and solids were relaxed in rev-vdW-DF2 too, in cells and meshes of their own, and each method has one cutoff for them and the slab. Atoms count as bonded within 1.22 times the sum of their covalent radii plus 0.1 Å, and hollows of different stacking aren't told apart.", "search": "The learned potential PET-MAD began 18 scans and 40 guesses with the bonds half made, and refined the lowest, which it also tried at 24 other places. Another learned potential climbed from 32 copies of the lowest tops. DFT tried 3 of the lowest paths, and a lower one may exist. Moves between sites and conformers are taken to be faster than the step. One calculator jumped between all these structures, which is the likely cause of any warning on its trajectory's energy.", "known_errors": ["Against 15 barriers of small molecules on Ru, Rh, Ir and NiAl, derived from measurements (three are those of functionals that match molecular beams, one of them RPBE), the mean absolute error was 0.41 eV (46% of the mean size) in rev-vdW-DF2, 0.50 (55%) in r²SCAN+rVV10, 0.35 (39%) in optB88-vdW and 0.16 (18%) in RPBE. On average rev-vdW-DF2 put the 7 from the gas 0.56 eV (77%) too low, the 5 splittings on the surface 0.29 eV (31%) too low and the 3 recombinations 0.28 eV (22%) too high. In rev-vdW-DF2, 29 differences between them of over 0.2 eV (0.87 on average) were 58% off, and 86% had the right sign. So rev-vdW-DF2 missed our pass mark (0.2 eV and 25%, with differences under 50% off and 85% right in sign). RPBE met it. Trends between faces are barely tested. No measured case had a halogen, a precursor or a large ligand, or was on Mo or a silicide.", "In all 26 whole reactions that were checked against tabulated enthalpies (of metal halides, carbonyls and RuO₄), all four methods put the way from the gaseous precursor to the film too far uphill, by a mean 1.6 to 1.9 eV a molecule (47% to 57% of the mean size). Their spread doesn't show this error, and how it's shared among the steps is unknown.", "A random 162 steps were searched again on PET-MAD alone, about three times as hard and from another seed. In rev-vdW-DF2 its top was over 0.1 eV lower (about 14% of a typical barrier) in 24, and that much higher in 11. Only 10 of the lower ones were converged saddles that lead to the products, and those were at most 0.5 eV lower.", "As a test of the program alone, VASP made r²SCAN+rVV10 single points on the same structures for 1099 steps of smaller fragments without spin. Its barriers differed from our DFT code's by a mean 0.004 eV (0.6% of their mean size), and by at most 0.03."], "outcome": "The top is a saddle that was converged on DFT's forces, with a negative curvature along its mode. DFT relaxations from its two sides gave the structures before and after it. Those could stop at 0.05 eV/Å, so either may be a shelf and no true minimum.", "top_above_the_reactants_eV": {"rev-vdW-DF2": 0.59, "r²SCAN+rVV10": 0.69, "optB88-vdW": 0.6, "RPBE": 0.56, "range": "0.13 eV, 21% of their mean size (0.10 eV without RPBE)"}, "top_above_the_free_molecule_eV": {"rev-vdW-DF2": -1.43, "r²SCAN+rVV10": -1.62, "optB88-vdW": -1.4, "RPBE": -0.89, "range": "0.73 eV, 55% of their mean size (0.22 eV without RPBE)", "signs": "agree"}, "reaction_energy_eV": {"rev-vdW-DF2": 0.65, "r²SCAN+rVV10": 0.75, "optB88-vdW": 0.68, "RPBE": 0.6, "range": "0.15 eV, 22% of their mean size (0.10 eV without RPBE)", "signs": "agree"}, "rates": {"about": "By transition-state theory, at kT/h over the highest in free energy of the top and the two sides, with no tunnelling, diffusion or count of equivalent paths. Where two fragments meet, a constant is per site, and is to be multiplied by both coverages. The adsorbate's atoms vibrate harmonically on a rigid slab, with imaginary modes and those under 50 cm⁻¹ raised to that, which understates the entropy of what is loosely bound.", "°C": [200, 300, 400], "forward": {"rev-vdW-DF2_zero_point_change_to_the_top_eV": -0.03, "rev-vdW-DF2_prefactor_over_the_top_at_300_°C_per_s": "9.4e+12", "log10_rate_constant_per_s": {"rev-vdW-DF2": [6.9, 8.1, 8.9], "r²SCAN+rVV10": [5.8, 7.2, 8.1], "optB88-vdW": [6.6, 7.9, 8.8], "RPBE": [7.3, 8.4, 9.1], "range": [1.5, 1.2, 1.0], "range_without_RPBE": [1.1, 0.9, 0.8]}}, "backward": {"rev-vdW-DF2_zero_point_change_to_the_top_eV": 0.0, "rev-vdW-DF2_prefactor_over_the_top_at_300_°C_per_s": "2.8e+12", "log10_rate_constant_per_s": {"rev-vdW-DF2": [13.0, 13.1, 13.0], "r²SCAN+rVV10": [13.0, 13.0, 12.9], "optB88-vdW": [13.0, 13.1, 13.1], "RPBE": [12.9, 12.8, 12.8], "range": [0.1, 0.3, 0.3], "range_without_RPBE": [0.0, 0.1, 0.2]}}, "from_the_gas": {"about": "Of an ideal gas that is trapped at every collision, and then either leaves or takes this step, on 15 sites a nm².", "collisions_per_site_and_s_at_10_Pa": [10000.0, 9300.0, 8600.0], "log10_chance_per_collision": {"rev-vdW-DF2": [0.0, 0.0, 0.0], "r²SCAN+rVV10": [0.0, 0.0, 0.0], "optB88-vdW": [0.0, 0.0, 0.0], "RPBE": [0.0, 0.0, 0.0], "range": [0.0, 0.0, 0.0], "range_without_RPBE": [0.0, 0.0, 0.0]}}}, "in_rev-vdW-DF2": {"apart": {"AlH(CH3)F*": "Al to 2 Al and 1 Ta; F to 1 Al; H to 1 Al", "AlH(CH3)*": "Al to 3 Al and 1 Ta; H to 1 Al", "F*": "F to 2 Al"}, "along_the_path": {"before": {"eV_against_the_top_on_the_structures_mesh": -0.57, "parting_Al1–F6_Å": 1.87, "bonded": "Al to 3 Al and 1 Ta; F to 1 Al; H to 1 Al"}, "top": {"eV_against_the_top_on_the_structures_mesh": 0.0, "parting_Al1–F6_Å": 2.77, "bonded": "Al to 3 Al and 1 Ta; F to 2 Al; H to 1 Al"}, "after": {"eV_against_the_top_on_the_structures_mesh": -0.08, "parting_Al1–F6_Å": 2.94, "bonded": "Al to 3 Al and 1 Ta; F to 2 Al; H to 1 Al"}}, "at_the_top": {"bonds_to_the_slab_Å": {"Al1–Al(s)": [2.65, 2.81, 3.13], "Al1–Ta(s)": [2.68], "F6–Al(s)": [1.79, 2.4], "H7–Al(s)": [1.73]}, "own_bonds_Å": {"Al1–C2": 1.96, "C2–H3": 1.1, "C2–H4": 1.1, "C2–H5": 1.1, "Al1–H7": 1.83}, "bader_charge_e": -1.17, "bader_charges_e": {"Al1": 1.33, "C2": -0.71, "H3": -0.0, "H4": 0.0, "H5": 0.01, "F6": -0.95, "H7": -0.86}, "work_function_eV": {"clean": 4.01, "with_it": 4.19}, "d_band_centre_of_the_bonded_atoms_when_clean_eV": 0.47, "largest_move_of_a_slab_atom_Å": 0.16, "wavenumbers_cm-1": "99i 55 96 118 137 146 201 226 441 478 624 633 653 1072 1168 1345 1391 1393 2930 3009 3017", "structure_Å": "Al1 0.00 0.00 1.41; C2 -0.73 -0.27 3.21; H3 -1.61 -0.93 3.18; H4 -1.03 0.68 3.67; H5 0.03 -0.74 3.85; F6 0.32 -2.75 1.58; H7 1.21 1.32 1.76; Ta(s) -0.11 -0.32 -1.25; Al(s) 1.32 -2.52 0.12; Al(s) -1.48 1.89 -0.05; Al(s) 1.33 1.91 0.13; Al(s) -1.46 -2.45 0.00"}}, "notes": ["No barrier was sought between the gas and its adsorbed state.", "In rev-vdW-DF2, r²SCAN+rVV10, optB88-vdW, RPBE the top lies below the reactants or the products, so the barrier is only the rise to the higher of those."], "run_times": ["a search for a fragment's poses with the learned potential PET-MAD (91 atoms): 505 s on 16 vCPUs (Intel Xeon).", "a search for a step's saddles with the learned potential PET-MAD (91 atoms): 630 s on 16 vCPUs (AMD EPYC).", "rev-vdW-DF2 search for a saddle and its ends in our DFT code, with the learned potential PET-MAD choosing the steps (91 atoms): 728 s on 16 vCPUs (AMD EPYC).", "rev-vdW-DF2 relaxation of a slab in our DFT code (84 atoms): 35 s on 16 vCPUs (AMD EPYC).", "rev-vdW-DF2 single point on a slab in our DFT code, with a search for lower electronic states, 3 runs (84 to 91 atoms): 18 to 240 s each on 16 vCPUs (AMD EPYC).", "r²SCAN+rVV10 single point on a slab in our DFT code, with a search for lower electronic states, 2 runs (84 to 91 atoms): 126 to 132 s each on 16 vCPUs (AMD EPYC).", "optB88-vdW single point on a slab in our DFT code, with a search for lower electronic states, 2 runs (84 to 91 atoms): 29 to 96 s each on 16 vCPUs (AMD EPYC, Intel Xeon).", "RPBE single point on a slab in our DFT code, with a search for lower electronic states, 2 runs (84 to 91 atoms): 28 to 83 s each on 16 vCPUs (AMD EPYC, Intel Xeon).", "searches for saddles and their ends with a learned potential, and not DFT (91 atoms): 20 s on one shared H100.", "rev-vdW-DF2 force constants of an adsorbate by finite differences in our DFT code, 2 runs (91 atoms): 601 to 1,062 s each on 16 vCPUs (Intel Xeon)."]}